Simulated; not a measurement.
{"material": "Bi(0001) on AlN(10−10) (wurtzite structure)", "family": "metal films on covalent crystals", "design": {"metal": "Bi(0001)", "substrate": "AlN(10-10)"}, "interface": "Bi(0001) on AlN(10−10) (wurtzite structure)", "metal_structure": "α-arsenic", "model": "A clean film on a clean face, at 0 K. It is strained to a common cell with at least six of its atoms to a layer, and never to a smaller one or a multiple of that, even where the two lattices match, so it usually meets the face at many different sites. The work of adhesion is the work to part them, or twice the metal's surface energy if that is less. The contact angle follows from it by the Young–Dupré equation.", "method": "r²SCAN+rVV10 with PAW at 450 eV, in the DFT code. The learned potential PET-MAD searched for the face's reconstruction and the film's placing, and DFT relaxed the lowest that it found, with the ceramic's lower half held and the film's outer layers rigid. There is no dipole correction. Each material's crystal and surface energy, and an insulator's band edges, were calculated once beforehand, and aren't among this design's timed runs.", "check_against_measurements": {"summary": "This method failed its check. The work of adhesion was compared with published wetting, mostly read at second hand. Nearly all is of liquid drops, whose works were divided by 0.78, the median ratio of the liquids' measured tensions to the calculated surface energies. On 27 pairs, changes were 0.65 J/m² off, where 0.45 was allowed and predicting none gives 0.61, and the values were 0.7 J/m² too high on average, perhaps because the measured faces were oxidised. Changes of metal on one crystal were 0.44 off, against 0.70, and changes of crystal 0.92, against 0.36. The angle was not scored, and the height and the barrier are unchecked. Only six of the listed crystals were compared, and no film of Sb, Bi or a compound.", "properties": {}}, "warnings": ["There is no spin–orbit coupling, which weakens the bonds of metallic bismuth, and lowers the conduction edge of a compound of lead or bismuth."], "work_of_adhesion_J_per_m2": 0.59, "work_to_part_J_per_m2": 0.59, "work_to_part_before_sides_relax_J_per_m2": 0.7, "work_to_part_by_PET_MAD_J_per_m2": 0.35, "given_back_as_sides_relax_J_per_m2": {"film": 0.04, "ceramic": 0.07}, "contact_angle_degrees": 25, "metal_surface_energy_J_per_m2": 0.31, "ceramic_surface_energy_mean_of_both_faces_J_per_m2": 2.61, "first_layer_above_highest_ceramic_atom_angstrom": 2.64, "first_layer_to_nearest_ceramic_atom": {"Bi–Al": {"least_angstrom": 2.91, "mean_angstrom": 3.13, "film_atoms": 6, "film_atoms_near_the_least": 5, "near_means_within_angstrom": 0.35}, "Bi–N": {"least_angstrom": 2.78, "mean_angstrom": 3.14, "film_atoms": 6, "film_atoms_near_the_least": 3, "near_means_within_angstrom": 0.35}}, "in_the_top_angstrom_of_a_cell_of_the_bare_face": "2 N and 2 Al", "area_angstrom2": 108.0, "film_principal_strains": [0.0485, -0.0299], "angle_as_laid_between_film_shortest_in_plane_bond_and_face_shortest_repeat_degrees": 10.1, "k_mesh": [3, 2, 1], "electron_barrier_with_HSE06_edges_eV": 3.24, "ceramic_HSE06_gap_on_its_mesh_eV": 5.63, "barrier_range_over_the_middle_atoms_eV": 0.51, "barrier_definition": "The bulk's HSE06 conduction edge, lined up on the electrostatic potential at the slab's middle atoms, less the slab's r²SCAN+rVV10 Fermi level. The range is the span of those atoms' line-ups. That span is between single sites of a thin, relaxed slab, and isn't the mean's error. In 173 test designs the innermost atoms alone moved the mean by at most about 0.25 eV.", "bulk_HSE06_and_r2SCAN_edges_seconds_on_16_CPUs": 20, "crystals": ["Bi is indexed in R-3m, with a = 4.521 Å, c = 12.034 Å, as DFT relaxed it. It started from the Crystallography Open Database's entry 9009658, which PET-MAD relaxed first."], "structure_relaxed_by_PET_MAD": {"cell_angstrom": [[-6.206, 4.973, 0.0], [-9.309, -9.945, 0.0], [0.0, 0.0, 32.292]], "elements": ["Al", "Al", "Al", "Al", "Al", "Al", "Al", "N", "N", "N", "N", "N", "N", "N", "Al", "Al", "Al", "Al", "Al", "Al", "Al", "N", "N", "N", "N", "N", "N", "N", "Al", "Al", "Al", "Al", "Al", "Al", "Al", "N", "N", "N", "N", "N", "N", "N", "Al", "Al", "Al", "Al", "Al", "Al", "Al", "N", "N", "N", "N", "N", "N", "N", "Al", "Al", "Al", "Al", "Al", "Al", "Al", "N", "N", "N", "N", "N", "N", "N", "Al", "Al", "Al", "Al", "Al", "Al", "Al", "N", "N", "N", "N", "N", "N", "N", "Al", "Al", "Al", "Al", "Al", "Al", "Al", "N", "N", "N", "N", "N", "N", "N", "Al", "Al", "Al", "Al", "Al", "Al", "Al", "N", "N", "N", "N", "N", "N", "N", "Bi", "Bi", "Bi", "Bi", "Bi", "Bi", "Bi", "Bi", "Bi", "Bi", "Bi", "Bi", "Bi", "Bi", "Bi", "Bi", "Bi", "Bi", "Bi", "Bi", "Bi", "Bi", "Bi", "Bi", "Bi", "Bi", "Bi", "Bi", "Bi", "Bi", "Bi", "Bi", "Bi", "Bi", "Bi", "Bi"], "positions_angstrom": [[-6.206, -4.846, 5.695], [-9.308, 0.126, 5.695], [-3.103, 0.126, 5.695], [-6.206, 0.127, 5.695], [-9.308, -9.819, 5.695], [-12.412, -4.846, 5.695], [-9.308, -4.846, 5.695], [-12.412, -3.097, 5.5], [-9.309, -3.097, 5.5], [-3.103, -3.097, 5.5], [-6.206, -3.097, 5.5], [-6.206, 1.876, 5.5], [-3.103, 1.876, 5.5], [-9.309, -8.07, 5.5], [-10.86, -2.513, 6.265], [-7.757, -2.513, 6.265], [-7.757, 2.459, 6.265], [-4.654, -2.513, 6.265], [-4.654, 2.459, 6.265], [-10.86, -7.486, 6.265], [-7.757, -7.486, 6.265], [-10.86, -0.614, 6.333], [-7.757, -0.614, 6.333], [-1.551, -0.614, 6.333], [-4.654, -0.614, 6.333], [-13.963, -5.587, 6.333], [-10.86, -5.587, 6.333], [-7.757, -5.587, 6.333], [-4.654, -4.957, 8.169], [-7.757, 0.015, 8.169], [-1.551, 0.015, 8.169], [-4.654, 0.015, 8.169], [-13.963, -4.957, 8.169], [-10.86, -4.957, 8.169], [-7.757, -4.957, 8.169], [-10.86, -3.072, 8.143], [-7.757, -3.072, 8.143], [-7.757, 1.901, 8.143], [-4.654, -3.072, 8.143], [-4.654, 1.901, 8.143], [-10.86, -8.044, 8.143], [-7.757, -8.044, 8.143], [-12.412, -2.49, 9.022], [-9.309, -2.49, 9.022], [-3.103, -2.49, 9.022], [-6.206, -2.49, 9.022], [-6.206, 2.483, 9.022], [-3.103, 2.483, 9.022], [-9.309, -7.462, 9.022], [-6.206, -5.565, 9.022], [-9.309, -0.592, 9.022], [-3.103, -0.592, 9.022], [-6.206, -0.592, 9.022], [-6.206, 4.38, 9.022], [-12.412, -5.565, 9.022], [-9.309, -5.565, 9.022], [-6.204, -4.979, 10.831], [-9.304, -0.006, 10.83], [-3.102, -0.004, 10.833], [-6.205, -0.002, 10.835], [-6.211, 4.969, 10.836], [-12.415, -4.975, 10.837], [-9.312, -4.973, 10.829], [-12.409, -3.076, 10.831], [-9.314, -3.074, 10.825], [-3.094, -3.079, 10.827], [-6.201, -3.074, 10.828], [-6.205, 1.897, 10.841], [-3.106, 1.896, 10.833], [-9.314, -8.049, 10.827], [-10.859, -2.482, 11.706], [-7.765, -2.478, 11.674], [-7.761, 2.493, 11.701], [-4.641, -2.476, 11.678], [-4.651, 2.499, 11.698], [-10.864, -7.438, 11.685], [-7.755, -7.442, 11.679], [-10.849, -0.592, 11.704], [-7.753, -0.584, 11.735], [-1.556, -0.59, 11.728], [-4.654, -0.584, 11.724], [-13.972, -5.559, 11.725], [-10.861, -5.549, 11.721], [-7.761, -5.555, 11.704], [-10.865, -0.042, 13.535], [-7.754, -0.032, 13.587], [-1.577, -0.012, 13.575], [-4.631, -0.028, 13.569], [-13.964, -4.964, 13.573], [-10.866, -4.965, 13.581], [-7.754, -4.994, 13.556], [-10.857, -3.072, 13.552], [-7.764, -3.092, 13.491], [-7.753, 1.864, 13.555], [-4.634, -3.109, 13.505], [-4.647, 1.874, 13.56], [-10.868, -8.063, 13.522], [-7.766, -8.05, 13.508], [-12.427, -2.373, 14.274], [-9.293, -2.426, 14.303], [-3.107, -2.409, 14.29], [-6.202, -2.426, 14.14], [-6.203, 2.603, 14.202], [-12.399, -7.33, 14.255], [-9.314, -7.325, 14.16], [-6.203, -5.551, 14.333], [-9.314, -0.612, 14.398], [-3.105, -0.621, 14.397], [-6.189, -0.647, 14.39], [-6.217, 4.385, 14.366], [-12.422, -5.547, 14.351], [-9.31, -5.56, 14.372], [-8.59, -3.53, 16.986], [-9.826, 0.641, 16.724], [-11.608, -6.95, 17.137], [-13.038, -2.716, 17.112], [-14.656, -10.189, 16.943], [-16.2, -6.13, 17.063], [-11.024, -4.379, 18.638], [-12.466, -0.036, 18.342], [-14.105, -7.696, 18.745], [-15.626, -3.569, 18.602], [-7.926, -0.97, 18.495], [-18.818, -6.826, 18.658], [-10.34, -1.649, 21.168], [-5.686, -2.478, 21.168], [-13.443, -4.964, 21.168], [-8.789, -5.793, 21.168], [-16.546, -8.279, 21.168], [-11.892, -9.108, 21.168], [-8.272, -3.306, 22.781], [-9.823, 0.838, 22.781], [-11.374, -6.621, 22.781], [-12.926, -2.478, 22.781], [-14.477, -9.936, 22.781], [-16.029, -5.793, 22.781], [-10.857, -4.135, 25.179], [-12.409, 0.009, 25.179], [-13.96, -7.45, 25.179], [-15.512, -3.306, 25.179], [-7.754, -0.82, 25.179], [-18.615, -6.621, 25.179], [-10.34, -1.649, 26.792], [-5.686, -2.478, 26.792], [-13.443, -4.964, 26.792], [-8.789, -5.793, 26.792], [-16.546, -8.279, 26.792], [-11.892, -9.108, 26.792]]}, "structure_relaxed_by_DFT": {"cell_angstrom": [[-6.206, 4.973, 0.0], [-9.309, -9.945, 0.0], [0.0, 0.0, 32.292]], "elements": ["Al", "Al", "Al", "Al", "Al", "Al", "Al", "N", "N", "N", "N", "N", "N", "N", "Al", "Al", "Al", "Al", "Al", "Al", "Al", "N", "N", "N", "N", "N", "N", "N", "Al", "Al", "Al", "Al", "Al", "Al", "Al", "N", "N", "N", "N", "N", "N", "N", "Al", "Al", "Al", "Al", "Al", "Al", "Al", "N", "N", "N", "N", "N", "N", "N", "Al", "Al", "Al", "Al", "Al", "Al", "Al", "N", "N", "N", "N", "N", "N", "N", "Al", "Al", "Al", "Al", "Al", "Al", "Al", "N", "N", "N", "N", "N", "N", "N", "Al", "Al", "Al", "Al", "Al", "Al", "Al", "N", "N", "N", "N", "N", "N", "N", "Al", "Al", "Al", "Al", "Al", "Al", "Al", "N", "N", "N", "N", "N", "N", "N", "Bi", "Bi", "Bi", "Bi", "Bi", "Bi", "Bi", "Bi", "Bi", "Bi", "Bi", "Bi", "Bi", "Bi", "Bi", "Bi", "Bi", "Bi", "Bi", "Bi", "Bi", "Bi", "Bi", "Bi", "Bi", "Bi", "Bi", "Bi", "Bi", "Bi", "Bi", "Bi", "Bi", "Bi", "Bi", "Bi"], "positions_angstrom": [[-6.206, -4.846, 5.695], [-9.308, 0.126, 5.695], [-3.103, 0.126, 5.695], [-6.206, 0.127, 5.695], [-9.308, -9.819, 5.695], [-12.412, -4.846, 5.695], [-9.308, -4.846, 5.695], [-12.412, -3.097, 5.5], [-9.309, -3.097, 5.5], [-3.103, -3.097, 5.5], [-6.206, -3.097, 5.5], [-6.206, 1.876, 5.5], [-3.103, 1.876, 5.5], [-9.309, -8.07, 5.5], [-10.86, -2.513, 6.265], [-7.757, -2.513, 6.265], [-7.757, 2.459, 6.265], [-4.654, -2.513, 6.265], [-4.654, 2.459, 6.265], [-10.86, -7.486, 6.265], [-7.757, -7.486, 6.265], [-10.86, -0.614, 6.333], [-7.757, -0.614, 6.333], [-1.551, -0.614, 6.333], [-4.654, -0.614, 6.333], [-13.963, -5.587, 6.333], [-10.86, -5.587, 6.333], [-7.757, -5.587, 6.333], [-4.654, -4.957, 8.169], [-7.757, 0.015, 8.169], [-1.551, 0.015, 8.169], [-4.654, 0.015, 8.169], [-13.963, -4.957, 8.169], [-10.86, -4.957, 8.169], [-7.757, -4.957, 8.169], [-10.86, -3.072, 8.143], [-7.757, -3.072, 8.143], [-7.757, 1.901, 8.143], [-4.654, -3.072, 8.143], [-4.654, 1.901, 8.143], [-10.86, -8.044, 8.143], [-7.757, -8.044, 8.143], [-12.412, -2.49, 9.022], [-9.309, -2.49, 9.022], [-3.103, -2.49, 9.022], [-6.206, -2.49, 9.022], [-6.206, 2.483, 9.022], [-3.103, 2.483, 9.022], [-9.309, -7.462, 9.022], [-6.206, -5.565, 9.022], [-9.309, -0.592, 9.022], [-3.103, -0.592, 9.022], [-6.206, -0.592, 9.022], [-6.206, 4.38, 9.022], [-12.412, -5.565, 9.022], [-9.309, -5.565, 9.022], [-6.206, -4.978, 10.835], [-9.307, -0.007, 10.833], [-3.104, -0.004, 10.836], [-6.207, -0.004, 10.839], [-6.212, 4.968, 10.839], [-12.414, -4.974, 10.839], [-9.314, -4.973, 10.833], [-12.41, -3.076, 10.829], [-9.317, -3.075, 10.822], [-3.097, -3.079, 10.825], [-6.203, -3.073, 10.825], [-6.206, 1.896, 10.838], [-3.106, 1.896, 10.83], [-9.314, -8.05, 10.826], [-10.861, -2.482, 11.716], [-7.768, -2.479, 11.679], [-7.763, 2.49, 11.707], [-4.644, -2.479, 11.686], [-4.651, 2.496, 11.705], [-10.864, -7.441, 11.691], [-7.756, -7.444, 11.686], [-10.854, -0.592, 11.701], [-7.758, -0.586, 11.722], [-1.559, -0.593, 11.72], [-4.654, -0.587, 11.718], [-13.97, -5.562, 11.713], [-10.862, -5.552, 11.715], [-7.763, -5.558, 11.698], [-10.864, -0.048, 13.544], [-7.758, -0.042, 13.586], [-1.577, -0.02, 13.573], [-4.642, -0.039, 13.576], [-13.964, -4.969, 13.565], [-10.867, -4.973, 13.583], [-7.759, -5.003, 13.56], [-10.861, -3.079, 13.551], [-7.769, -3.104, 13.481], [-7.756, 1.859, 13.548], [-4.638, -3.114, 13.503], [-4.649, 1.866, 13.556], [-10.871, -8.07, 13.516], [-7.767, -8.054, 13.505], [-12.429, -2.383, 14.29], [-9.293, -2.437, 14.311], [-3.109, -2.422, 14.301], [-6.209, -2.434, 14.148], [-6.206, 2.596, 14.209], [-12.4, -7.341, 14.262], [-9.317, -7.341, 14.18], [-6.206, -5.562, 14.324], [-9.315, -0.629, 14.381], [-3.107, -0.632, 14.387], [-6.199, -0.66, 14.362], [-6.213, 4.378, 14.338], [-12.425, -5.559, 14.334], [-9.314, -5.578, 14.361], [-8.513, -3.472, 17.02], [-9.788, 0.68, 16.783], [-11.586, -6.951, 17.125], [-13.007, -2.711, 17.119], [-14.532, -10.171, 17.026], [-16.205, -6.155, 17.098], [-10.976, -4.374, 18.639], [-12.412, -0.028, 18.398], [-14.077, -7.678, 18.778], [-15.613, -3.582, 18.603], [-7.846, -0.911, 18.544], [-18.759, -6.833, 18.76], [-10.356, -1.658, 21.115], [-5.701, -2.486, 21.115], [-13.459, -4.973, 21.115], [-8.804, -5.801, 21.115], [-16.562, -8.288, 21.115], [-11.907, -9.116, 21.115], [-8.287, -3.315, 22.728], [-9.838, 0.829, 22.728], [-11.39, -6.63, 22.728], [-12.941, -2.486, 22.728], [-14.493, -9.945, 22.728], [-16.044, -5.801, 22.728], [-10.873, -4.144, 25.126], [-12.424, 0.0, 25.126], [-13.976, -7.459, 25.126], [-15.527, -3.315, 25.126], [-7.77, -0.829, 25.126], [-18.63, -6.63, 25.126], [-10.356, -1.658, 26.739], [-5.701, -2.486, 26.739], [-13.459, -4.973, 26.739], [-8.804, -5.801, 26.739], [-16.562, -8.288, 26.739], [-11.907, -9.116, 26.739]]}, "run_times": ["search of a film's placings with PET-MAD (148 atoms): 61 s on 16 vCPUs (AMD EPYC).", "r²SCAN+rVV10 relaxation of a slab, 5 runs (36 to 148 atoms): 42 to 194 s each on 16 vCPUs (AMD EPYC, Intel Xeon).", "r²SCAN+rVV10 levels of a slab (148 atoms): 64 s on 16 vCPUs (AMD EPYC)."]}